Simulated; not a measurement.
{"formula": "LiBaScCl6", "space_group": "P-31c", "property": "refractive index and optical absorption", "method": {"name": "r²SCAN+rVV10 by independent particles, moved to HSE06's gap, without excitons, local fields, phonons or spin–orbit coupling", "program": "dft", "known_error": "In our tests on 54 crystals with direct gaps over 1.2 eV, it missed the refractive index measured below the gap by 3% on average, while Abbe numbers were about a quarter too high, and absorption near the edge was often only half the measured."}, "notes": ["The onsets rest on HSE06's gap, which is too narrow in such halides, and leave out excitons, which lower a real edge and so take back part of that error. In our tests on five, that gap lay from 1.5 eV under the measured edge of absorption to 0.3 above it.", "Coordinates of k are in the reciprocal axes of the conventional cell.", "The remaining notes are on the crystal's structure and ground state.", "The gap of a halide in r²SCAN+rVV10 is typically 25 to 35% too narrow, by our tests."], "values": {"refractive_index_at_long_wavelengths": 1.72, "electronic_permittivity": 2.97, "refractive_index_at_589_nm": 1.75, "birefringence_at_long_wavelengths": 0.004, "birefringence_at_589_nm": 0.004, "abbe_number": 37, "onset_of_direct_absorption_at_1_per_μm_eV": 5.76, "onset_above_band_gap_eV": 0.02, "onset_of_direct_absorption_at_10_per_μm_eV": 5.81, "direct_absorption_at_589_nm_per_μm": 0, "efficiency_of_an_ideal_solar_cell_0.5_μm_thick_by_direct_absorption_percent": 0.0}, "structure": {"cell": {"a": 6.558, "c": 13.091}, "sites": [["Li", "2c", "1/3", "2/3", 0.25], ["Ba", "2b", 0, 0, 0], ["Sc", "2d", "2/3", "1/3", 0.25], ["Cl", "12i", 0.0062, 0.3768, 0.6402]], "relaxed_in": "r²SCAN+rVV10", "starting_structure": "a calculated one from the Alexandria database"}, "ground_state": {"method": "r²SCAN+rVV10", "program": "dft", "energy_above_hull_meV_per_atom": 33, "magnetic_order": "none"}, "notes_on_the_results": {"notes": ["Every transition is moved up by 1.16 eV, which makes the least direct gap 5.76 eV, as in HSE06. That is also its band gap, to within 0.02 eV.", "The transition across r²SCAN+rVV10's least direct gap, at a point near k = (0.21, 0.21, 0.16), is weak: its Kane energy 2|p|²/m is 0.03 eV, as a mean over polarisations. The first transition at that point whose mean Kane energy is 1 eV or more lies 0.49 eV higher. But absorption is strong just above that gap, so the transition across the least direct gap doesn't describe the edge.", "Up to 13 eV, the mean ε₂, smoothed by 0.1 eV, has 5 peaks, of which the lowest in energy and the most prominent are 3.4 at 6.3 eV, 3.3 at 8.5 eV, 3.1 at 10.3 eV and 3.3 at 12.3 eV."]}, "run_times": {"this_property": ["HSE06 single point with band energies (18 atoms, 12 k-points, bands at 5 k-points): 32 s on 16 vCPUs (Intel Xeon).", "r²SCAN+rVV10 single point with independent-particle optics (18 atoms, 48 k-points, 174 bands, k·p interpolation between the k-points): 93 s on 4 vCPUs (Intel Xeon).", "r²SCAN+rVV10 single point with independent-particle optics (18 atoms, 48 k-points, 1 k-point for the optics, 69 empty bands): 61 s on 4 vCPUs (Intel Xeon).", "Together these used 19 vCPU-minutes."]}}